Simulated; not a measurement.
{"formula": "K2S", "space_group": "Fm-3m", "property": "the gap in a hybrid made for molecules, with unscreened exchange at long range", "method": {"name": "a long-range corrected hybrid, starting from the crystal as relaxed in r²SCAN+rVV10", "program": "dft", "settings": {"hybrid": "CAM-B3LYP"}, "run_in": "CAM-B3LYP", "as_run": ["The DFT code calculated the crystal as relaxed in r²SCAN+rVV10, with no atom moved, in CAM-B3LYP, which has 19% exact exchange at short range and 65% at long range, with parameters fitted to molecules."], "in_general": "CAM-B3LYP (Yanai et al., 2004) and LC-ωPBE (Vydrov and Scuseria, 2006) lack a crystal's screening. Spin–orbit coupling and zero-point motion are left out. Allowing for those, in our tests CAM-B3LYP's gaps were 1 to 3 eV too wide in semiconductors and main-group oxides, and LC-ωPBE's 4 to 5, reaching 5 and 7 with partly filled d shells. CAM-B3LYP was within about 1 eV in alkali halides and alkaline-earth fluorides. The DFT code gives the levels and the moments. Our own scripts find the band edges, taking levels between the k-mesh's points from a like hybrid of shorter range."}, "notes": ["The DFT code calculated the crystal as relaxed in r²SCAN+rVV10, with no atom moved, in CAM-B3LYP, which has 19% exact exchange at short range and 65% at long range, with parameters fitted to molecules."], "structure": {"cell": {"a": 7.358}, "sites": [["K", "8c", 0.25, 0.25, 0.25], ["S", "4a", 0, 0, 0]], "relaxed_in": "r²SCAN+rVV10", "starting_structure": "a measured one from the Crystallography Open Database"}, "values": {"band_gap_by_CAM-B3LYP_in_eV": 6.04}, "notes_on_the_results": {"notes": ["Band gap (CAM-B3LYP): 6.04 eV, indirect, from X to Γ. The least direct gap is 6.24 eV, at Γ. r²SCAN+rVV10's own gap is 2.69 eV, and its least direct gap is 2.91 eV."]}, "run_times": {"this_calculation": ["CAM-B3LYP single point (3 atoms, 5×5×5 k-mesh): 7 s on 16 vCPUs (Intel Xeon).", "The DFT code, double-range-separated hybrid single point with band energies (3 atoms, 5×5×5 k-mesh, bands at 3 k-points): 7 s on 16 vCPUs (AMD EPYC).", "Together these used 3.7 vCPU-minutes."]}}